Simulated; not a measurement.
{"formula": "Ni3Cr2V(PO4)6", "space_group": "R3", "property": "orbital make-up of the electronic states", "method": {"name": "r²SCAN+U (U = 2.4 eV on Ni, 1 eV on Cr and 1 eV on V), with Löwdin's projections of the states", "program": "our DFT code", "known_error": "In our tests on eleven compounds of Cr to Ni, VASP's U, which acts on other orbitals than our DFT code's, gave the d states 1 to 9 points more of the valence edge, in one made the lowest empty state another band's, and moved the d states' centre up by up to 0.4 eV and the anion's p down by up to 0.6 in the five where those were compared, while another choice of orbitals often changes a share by 10 to 60% of itself."}, "notes": ["Our DFT code projects the states on free atoms' orbitals, made orthogonal by Löwdin's method, and our own script averages over energy, so counts and shares are approximate.", "A shell's centre is the mean energy of the middle 80% of its filled states, over all its element's atoms, and its marks are the means around their 10% and 90% points. Its count includes its share of the bonds, so a formally empty shell has one too.", "What a shell has below the lowest energy that is counted, as in the 2s bands of N, O and F, is left out, so its count can be short.", "Energies are from the Fermi level, and states are counted down to −12 eV. A shell may have gaps between its marks, so its centre is a mean and needn't be a level. Weight in a distant band can pull a mark far out, and the centre too.", "The U lowers the filled states of the shell that it acts on and raises the empty ones, so these figures depend on its size.", "Densities of states are of both spins, and are converged to about 5%, except beside narrow peaks and in dips. Those at the Fermi level are averaged over about 0.1 eV, so beside a steep edge they take in its tail.", "The rest of the states lies in shells that aren't named, such as most elements' outer s, or in no orbital, as between the atoms. Most metals' empty p shells aren't projected on, so their neighbours' counts and shares take in part of that weight.", "The remaining notes are on the crystal's structure and ground state.", "r²SCAN+U can choose the wrong magnetic order, or give one to a crystal that really has none."], "caution": "The crystal's structure or ground state is in some doubt; see the notes after the results.", "values": {"filled_shells": {"Ni 3d": {"electrons_per_atom": 8.1, "centre_eV": -2.58, "lower_mark_eV": -5.6, "upper_mark_eV": -0.7}, "Cr 3d": {"electrons_per_atom": 4.0, "centre_eV": -2.91, "lower_mark_eV": -6.4, "upper_mark_eV": -1.0}, "V 3d": {"electrons_per_atom": 2.9, "centre_eV": -4.89, "lower_mark_eV": -8.5, "upper_mark_eV": -1.5}, "P 3p": {"electrons_per_atom": 1.0, "centre_eV": -5.67, "lower_mark_eV": -7.6, "upper_mark_eV": -2.3}, "O 2p": {"electrons_per_atom": 5.0, "centre_eV": -3.58, "lower_mark_eV": -7.4, "upper_mark_eV": -0.8}}, "states_at_the_fermi_level_per_eV_per_atom": 0.24, "mean_states_per_eV_per_atom_in_ranges_from_the_fermi_level": {"−1.5 to 0 eV": 0.69, "−0.3 to 0 eV": 0.27, "0 to 0.3 eV": 0.09, "0 to 1.5 eV": 0.13}, "shares_at_the_fermi_level_percent": {"O 2p": 69, "Ni 3d": 25, "Cr 3d": 3, "the rest": 2}, "states_at_the_fermi_level_per_eV_per_atom_of_its_element": {"Ni 3d": 0.71, "Cr 3d": 0.12, "V 3d": 0.027, "P 3p": 0.006, "O 2p": 0.24}}, "structure": {"cell": {"a": 8.517, "c": 19.822}, "sites": [["Ni", "3a", 0, 0, 0], ["Ni", "3a", 0, 0, 0.2152], ["Ni", "3a", 0, 0, 0.4987], ["Cr", "3a", 0, 0, 0.3598], ["Cr", "3a", 0, 0, 0.8559], ["V", "3a", 0, 0, 0.7087], ["P", "9b", -0.0029, 0.7013, 0.1069], ["P", "9b", 0.0346, 0.366, 0.2708], ["O", "9b", -0.0082, 0.7892, 0.1714], ["O", "9b", -0.0004, 0.8352, 0.7812], ["O", "9b", 0.0188, 0.1902, 0.6661], ["O", "9b", 0.0134, 0.1829, 0.292], ["O", "9b", 0.1433, 0.6892, 0.7108], ["O", "9b", 0.1477, 0.4528, 0.2104], ["O", "9b", 0.1639, 0.6762, 0.0944], ["O", "9b", 0.1661, 0.4868, 0.5934]], "relaxed_in": "r²SCAN+U (U = 2.4 eV on Ni, 1 eV on Cr and 1 eV on V)", "starting_structure": "a calculated one from the Materials Project"}, "ground_state": {"method": "r²SCAN+U", "program": "our DFT code", "energy_above_hull_meV_per_atom": 114, "magnetic_order": "ferrimagnetic", "kind_of_order_is_decided_in_this_method": false}, "notes_on_the_results": {"notes": ["Within 1.5 eV of the Fermi level the density of states, per eV and atom and averaged over about 0.1 eV, is highest (0.99) at −0.95 eV. Unaveraged, it is under 0.002, as in a gap or a very light band, from about +0.12 to +1.22 eV.", "The remaining notes are on the crystal's structure and ground state.", "The magnetic order is undecided, since the lowest states are too close to rank with confidence.", "The electrons with a U may settle in several states, and this is the lowest that a search found in this cell.", "The ground state's Fermi level lies less than 0.1 eV below a gap of about 1.2 eV, with 1 hole between them for every 36 atoms.", "The crystal comes out as a metal with its U, which suits insulators: a U favours moments, and an order of charges or orbitals that would open a gap can be missed."]}, "run_times": {"this_property": ["Our DFT code, r²SCAN+U single point with density of states (36 atoms, 5×5×5 k-mesh, 10×10×10 k-mesh for the density of states, spin-polarised): 15 min on 16 vCPUs (Intel Xeon)."]}}